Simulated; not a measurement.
{"formula": "BaRh3Sn2", "space_group": "P6/mmm", "property": "relaxed structure and formation energy", "method": {"name": "r²SCAN", "program": "dft", "known_error": "On alloys and other crystals with few anions or none in our tests, it missed measured formation enthalpies by 0.05 eV per atom and volumes by 1.5% on average. Its competing phases and elements may have used any of our builds. Put on one zero, their energies agreed within 0.13 meV per atom in nine of ten, but about one magnetic run in fifty ended in another state."}, "notes": ["A learned potential took the relaxation's first steps, and DFT finished it. No distortion of lower symmetry was looked for, except any that an order of spins or orbitals brings, so the crystal may be unstable against one.", "The values with spin–orbit coupling rest on a further run, with no atom moved. All the others leave it out.", "The hull is built from a list of measured and predicted phases of these elements, in the same method. Most of those were relaxed by a learned potential and then loosely by DFT, which in a few left the potential's cell as it was.", "In our tests the cohesive energies of 22 transition metals missed by 0.4 eV per atom on average, and a compound carries its elements' errors in proportion.", "The states at the Fermi level are averaged over about 0.1 eV.", "The formation energy is relative to bcc Ba, fcc Rh and grey Sn.", "Our list of phases has no other structure of this formula, so none was compared.", "r²SCAN puts grey tin, the reference for Sn, about 0.1 eV per atom too far below white tin, the metal (against the real difference in Mehl et al., arXiv:2010.07168). So a metal's formation energy can be about 0.1 eV too high for each Sn atom, as our fit to measured intermetallics also finds, with a wide scatter. That changes its energy above the hull only where elemental Sn is a competing phase."], "values": {"formation_energy_eV_per_atom": -0.59, "energy_above_hull_meV_per_atom": 0, "cohesive_energy_eV_per_atom": 4.74, "band_gap_eV": 0.0, "states_at_fermi_level_per_eV_per_atom": 0.35, "unenhanced_sommerfeld_coefficient_mJ_per_K2_per_mol_of_atoms": 0.82, "density_g_per_cm3": 8.98, "volume_Å3_per_atom": 21.07, "magnetic_order": "none", "formation_energy_with_spin_orbit_eV_per_atom": -0.587, "band_gap_with_spin_orbit_eV": 0.0, "states_at_fermi_level_with_spin_orbit_per_eV_per_atom": 0.35, "dimensions_of_bonding": 3, "is_polar": false, "nearest_neighbours_Å": {"Rh–Sn": 2.65, "Ba–Sn": 3.49}, "neighbours": {"Ba": "6 Sn at 3.49 Å, 12 Rh at 3.62 Å and 2 Ba at 3.99 Å", "Rh": "4 Sn at 2.65 Å, 4 Rh at 3.02 Å and 4 Ba at 3.62 Å", "Sn": "6 Rh at 2.65 Å, 3 Ba at 3.49 Å and 3 Sn at 3.49 Å"}, "lowest_mixture_of_other_formulas": [{"formula": "BaRh2Sn2", "space_group": "I4/mmm", "share_of_atoms": 0.833, "formation_energy_eV_per_atom": -0.663, "structure_is_by_analogy": true}, {"formula": "Rh", "share_of_atoms": 0.167}], "energy_above_that_mixture_meV_per_atom": -37}, "structure": {"cell": {"a": 6.05, "c": 3.99}, "sites": [["Ba", "1a", 0, 0, 0], ["Rh", "3g", 0.5, 0, 0.5], ["Sn", "2c", "1/3", "2/3", 0]], "relaxed_in": "r²SCAN", "before_relaxation": {"source": "a calculated one from the Alexandria database", "space_group": "P6/mmm", "cell": {"a": 6.087, "c": 4.035}, "sites": [["Ba", "1a", 0, 0, 0], ["Rh", "3g", 0.5, 0, 0.5], ["Sn", "2c", "1/3", "2/3", 0]]}}, "notes_on_the_results": {"notes": ["The relaxed crystal is itself among the listed phases, one from Alexandria.", "No lower state came from starting with parallel spins."]}, "run_times": {"relaxation_and_ground_state": ["The learned potential PET-MAD, first guess at the structure, which DFT may not use (6 atoms): 12 s on 4 vCPUs (Intel Xeon).", "r²SCAN single point, 5 runs (6 atoms): from 4 s (324 k-points, light settings) to 10 s (832 k-points) on 4 vCPUs, summing to 38 s.", "r²SCAN relaxation, 2 runs (6 atoms): 8 s (324 k-points, 4 steps) and 19 s (832 k-points, 5 steps) on 4 vCPUs.", "r²SCAN single point with band energies (6 atoms, 490 k-points, bands at 168 k-points): 21 s on 4 vCPUs (Intel Xeon Platinum 8375C).", "r²SCAN single point with density of states (6 atoms, 200 k-points, 1,600-point k-mesh for the density of states): 13 s on 4 vCPUs (Intel Xeon 6975P-C).", "r²SCAN+SOC single point with density of states (6 atoms, 200 k-points, 1,600-point k-mesh for the density of states): 2.2 min on 4 vCPUs (AMD EPYC 7R43).", "Together these used 16 vCPU-minutes."]}}